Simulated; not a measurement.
{"formula": "Sr3CoNbO7", "space_group": "Cm", "property": "Bader charges", "method": {"name": "r²SCAN+U (U = 2.3 eV on Co), with Bader's analysis of the density", "program": "our DFT code", "known_error": "In our tests on over 100 crystals, our DFT code's and VASP's mean charges of an element differed by 0.01 e in the median, and by about 0.3 e at most, in perchlorates, where our DFT code's match a calculation with all the electrons."}, "notes": ["Sites are numbered by element in the order of the structure's list, and are given only where an element's atoms differ by 0.05 e or more.", "A Bader charge is not an oxidation state: in a salt it's usually smaller, and in an alloy it also counts how the atoms share the space.", "Our own script averages the atoms' charges, and gives any maximum of the density on a bond between two like atoms of a non-metal or metalloid to those atoms.", "The remaining notes are on the crystal's structure and ground state.", "In our tests on oxides, the gap in r²SCAN with a U missed measured ones by 0.5 eV on average, and was about as often too wide as too narrow.", "r²SCAN+U can choose the wrong magnetic order, or give one to a crystal that really has none."], "caution": "The crystal's structure or ground state is in some doubt; see the notes after the results.", "values": {"mean_charges_e": {"Sr": 1.61, "Co": 1.67, "Nb": 2.86, "O": -1.34}, "charges_of_unlike_sites_e": {"O1": -1.34, "O2": -1.32, "O3": -1.38, "O4": -1.3, "O5": -1.27, "O6": -1.31, "O7": -1.41}, "mean_basin_volumes_Å3": {"Sr": 16.6, "Co": 7.7, "Nb": 8.6, "O": 13.9}}, "structure": {"cell": {"a": 21.385, "b": 3.964, "c": 3.911, "beta": 100.23}, "sites": [["Sr", "2a", 0, 0, 0], ["Sr", "2a", 0.1629, 0, 0.1705], ["Sr", "2a", 0.3724, 0, 0.3695], ["Co", "2a", 0.5757, 0, 0.5832], ["Nb", "2a", 0.7781, 0, 0.7784], ["O", "2a", 0.0841, 0, 0.5915], ["O", "2a", 0.2827, 0, 0.7807], ["O", "2a", 0.4837, 0, 0.467], ["O", "2a", 0.5863, 0, 0.0861], ["O", "2a", 0.6885, 0, 0.6875], ["O", "2a", 0.7834, 0, 0.2818], ["O", "2a", 0.876, 0, 0.8702]], "relaxed_in": "r²SCAN+U (U = 2.3 eV on Co)", "starting_structure": "a calculated one from the Materials Project"}, "ground_state": {"method": "r²SCAN+U", "program": "our DFT code", "energy_above_hull_meV_per_atom": 48, "magnetic_order": "antiferromagnetic", "kind_of_order_is_decided_in_this_method": false}, "notes_on_the_results": {"notes": ["The remaining notes are on the crystal's structure and ground state.", "Another structure of this formula, one from the Materials Project in space group Aea2, lies 16 meV per atom below the crystal."]}, "run_times": {"this_property": ["Our DFT code, r²SCAN+U single point with Bader charges (24 atoms, 140 k-points, spin-polarised): 2.4 min on 16 vCPUs (Intel Xeon)."]}}